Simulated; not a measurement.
{"formula": "Mg2CdAs2", "space_group": "P3m1", "property": "relaxed structure and formation energy", "method": {"name": "r²SCAN", "program": "dft", "known_error": "On compounds other than oxides and halides in our tests, it missed measured formation enthalpies by 0.06 eV per atom and volumes by 1.6% on average. Its competing phases and elements may have used any of our builds. Put on one zero, their energies agreed within 0.13 meV per atom in nine of ten, but about one magnetic run in fifty ended in another state."}, "notes": ["A learned potential took the relaxation's first steps, and DFT finished it. No distortion of lower symmetry was looked for, except any that an order of spins or orbitals brings, so the crystal may be unstable against one.", "The hull is built from a list of measured and predicted phases of these elements, in the same method. Most of those were relaxed by a learned potential and then loosely by DFT, which in a few left the potential's cell as it was.", "A label such as Mg1 counts that element's sites, in the structure's order.", "The formation energy is relative to hcp Mg, hcp Cd and black As (not its usual form)."], "values": {"formation_energy_eV_per_atom": -0.556, "energy_above_hull_meV_per_atom": 34, "cohesive_energy_eV_per_atom": 2.6, "band_gap_eV": 0.88, "gap_is_direct": false, "least_direct_gap_eV": 0.89, "density_g_per_cm3": 4.75, "volume_Å3_per_atom": 21.72, "magnetic_order": "none", "dimensions_of_bonding": 3, "is_polar": true, "nearest_neighbours_Å": {"Mg–As": 2.64, "Cd–As": 2.67}, "neighbours": {"Mg1": "4 As (3 at 2.64 and 1 at 2.85 Å) and 3 Cd at 3.08 Å [MgAs₄ tetrahedron]", "Mg2": "6 As (3 at 2.90 and 3 at 2.91 Å) [MgAs₆ octahedron, angles 85 to 95°]", "Cd": "4 As (3 at 2.67 and 1 at 2.78 Å) and 3 Mg at 3.08 Å [CdAs₄ tetrahedron]", "As1": "3 Cd at 2.67 Å and 4 Mg (1 at 2.85 and 3 at 2.91 Å)", "As2": "6 Mg (3 at 2.64 and 3 at 2.90 Å) and 1 Cd at 2.78 Å"}, "shortest_distances_of_other_pairs_Å": {"Mg–Mg": 3.49}, "lowest_mixture_of_other_formulas": [{"formula": "Mg3As2", "space_group": "Ia-3", "share_of_atoms": 0.667, "formation_energy_eV_per_atom": -0.794, "structure_is_from": "the Materials Project"}, {"formula": "Cd3As2", "space_group": "I4_1/acd", "share_of_atoms": 0.333, "formation_energy_eV_per_atom": -0.182, "structure_is_from": "the Materials Project"}], "energy_above_that_mixture_meV_per_atom": 34}, "structure": {"cell": {"a": 4.278, "c": 6.853}, "sites": [["Mg", "1a", 0, 0, 0], ["Mg", "1b", "1/3", "2/3", 0.3597], ["Cd", "1c", "2/3", "1/3", 0.7316], ["As", "1a", 0, 0, 0.5844], ["As", "1c", "2/3", "1/3", 0.1367]], "relaxed_in": "r²SCAN", "before_relaxation": {"source": "a calculated one, made by putting other elements into a structure from the Materials Project or the Crystallography Open Database and relaxing it with the learned potential PET-OMat", "space_group": "P3m1", "cell": {"a": 4.322, "c": 6.855}, "sites": [["Mg", "1a", 0, 0, 0], ["Mg", "1b", "1/3", "2/3", 0.357], ["Cd", "1c", "2/3", "1/3", 0.7313], ["As", "1a", 0, 0, 0.5787], ["As", "1c", "2/3", "1/3", 0.141]]}}, "notes_on_the_results": {"notes": ["Through its 4 As, Mg1 shares edges with 3 Mg and 3 Cd, and corners with 12 Mg (Mg–As–Mg 108 to 169°). Through its 6 As, Mg2 shares edges with 9 Mg and 3 Cd, and corners with 6 Mg (Mg–As–Mg 122 to 169°) and 6 Cd. Through its 4 As, Cd shares edges with 6 Mg, and corners with 6 Mg and 6 Cd (Cd–As–Cd 107°).", "Learned potentials relaxed some other structures of this formula and put them higher, and DFT didn't calculate them. The nearest is in space group Cmc2_1, and is estimated to lie about 85 meV per atom higher.", "The relaxed crystal is itself among the listed phases, one built by analogy with a form of Mg₂ZnAs₂.", "No moments survive from a start with parallel spins.", "The band gap is indirect, from a point near k = (0.04, 0, 0) to Γ. At their nearest, the two edges' k-points lie 0.06 Å⁻¹ apart. The least direct gap lies at Γ. Here k is in the reciprocal axes of the conventional cell.", "At its size, the gap in r²SCAN is typically 20 to 40% too narrow, by our tests, and can be under half the real one."]}, "run_times": {"relaxation_and_ground_state": ["The learned potential PET-MAD, first guess at the structure, which DFT may not use (5 atoms): 15 s on 4 vCPUs (Intel Xeon).", "r²SCAN single point, 3 runs (5 atoms): from 10 s (450 k-points) to 19 s (108 k-points, spin-polarised) on 4 vCPUs (Intel Xeon), summing to 42 s.", "r²SCAN relaxation (5 atoms, 240 k-points, 4 steps): 15 s on 4 vCPUs (Intel Xeon).", "r²SCAN single point with band energies, 4 runs (5 atoms, 243 k-points): from 10 s (bands at 19 k-points) to 19 s (bands at 173 k-points) on 4 vCPUs (Intel Xeon), summing to 53 s.", "Together these used 8.3 vCPU-minutes."]}}